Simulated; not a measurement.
{"formula": "Ce2MnO2Te2", "space_group": "C2/m", "property": "altermagnetism and spin splitting", "method": {"name": "r²SCAN", "program": "dft", "known_error": "Its classing of a given order agreed with a second analysis for all 137 antiferromagnets in our tests, so it is as sure as the calculated order and structure."}, "notes": ["The values leave out spin–orbit coupling.", "The remaining notes are on the crystal's structure and ground state.", "r²SCAN leaves the 4f electron of trivalent Ce at the Fermi level, which can make an insulator a metal. A partly filled 4f shell has several states in r²SCAN, and a calculation can end in one that is up to 0.1 eV per atom above the lowest.", "Beside the open 4f shell of trivalent Ce, Eu or Yb, the gap in r²SCAN usually opens at the 4f levels, and was 4 to 8 times too narrow in our tests on five oxides.", "r²SCAN can choose the wrong magnetic order, or give one to a crystal that really has none."], "structure": {"cell": {"a": 11.856, "b": 4.071, "c": 7.671, "beta": 122.54}, "sites": [["Ce", "4i", 0.1944, 0, 0.7673], ["Mn", "2a", 0, 0, 0], ["O", "4i", 0.1961, 0, 0.0748], ["Te", "4i", 0.4366, 0, 0.6757]], "relaxed_in": "r²SCAN", "starting_structure": "a calculated one from the Alexandria database"}, "values": {"is_altermagnet": false, "largest_spin_moment_within_a_sphere_μB": 3.94}, "ground_state": {"method": "r²SCAN", "program": "dft", "energy_above_hull_meV_per_atom": 44, "magnetic_order": "antiferromagnetic"}, "notes_on_the_results": {"notes": ["In the calculated order, Mn spins are opposed in all of the Mn–Mn pairs at 4.07 Å. In the calculated order, Ce spins are opposed in half of the Ce–Ce pairs at 3.68 Å and in all at 4.07 Å. The real crystal's pattern can be another.", "It isn't an altermagnet, since a translation takes one spin's atoms to the other's, which makes the two spins' bands the same at every k-point. None of the orders that were searched is one."]}}